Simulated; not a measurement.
{"material": "amorphous Hf₂Si₂O₅N₂", "defect": "Ga in place of Si", "method": "These results are calculated by density functional theory, in the hybrid HSE06 unless a key names another functional. The film is modelled by 6 periodic cells, with no surface, which were chosen from 12 for a low energy, a wide gap and few dangling bonds. First the learned potential PET-MAD-S 1.6 quenched them from the melt at about 70 K/ps, with springs to keep hot anions from pairing. r²SCAN then aged each by keeping whichever of over 100 local disturbances lowered it, and r²SCAN+rVV10 relaxed it to zero stress. Plain r²SCAN then relaxed its atoms once more. Each site is a random Si atom of a cell. The film only relaxes about the defect, and isn't melted or annealed with it, so an impurity that was there during growth may be bonded otherwise. Our plane-wave PAW DFT code relaxed each charge at fixed volume and spin, first in r²SCAN (500 eV) from distorted starts and from the neighbouring charges' structures, and then in HSE06 (450 eV) from the best of those, at Γ. Spin–orbit coupling and zero-point motion are left out. Charged cells have Kumagai and Oba's correction, and vertical levels that of Gake et al., both in our own code, with the film's dielectric constants from perturbation theory in r²SCAN, at Γ in one to three of its cells.", "known_error": "In our tests, mostly on vacancies, H and main-group guests in oxides and nitrides, a site's thermodynamic level in HSE06 moved by 0.05 eV in VASP at the same structures (root mean square), by 0.2 in a cell four times as large, and by 0.2 with 60% more starts, which moved a mean of six sites by 0.1. Most hardly moved, and a few by 1 eV or more. Those starts moved HSE06's vertical levels by 0.4 eV, and formation energies in both HSE06 and r²SCAN by 0.2, apart from two sites in Si₃N₄. Where we compared them, HSE06's gaps of such cells lay from about 1.5 eV under measured ones (SiO₂ and AlN) to about 1 over (Nb₂O₅), so whether a level near an edge is in a real film's gap isn't settled.", "check_against_measurements": "We found no measured level of an identified defect in an amorphous nitride. In HSE06, eleven vertical levels in amorphous oxides were 0.9 eV from measured absorption, photoemission and detrapping energies (root mean square), which misses our bar of 0.6, though an absorption also has the attraction that these leave out. The error in a change was 1.2 eV, against 2.1 for predicting none. HSE06's thermodynamic levels in two silicate glasses failed against redox potentials in melts: under 80% of pairs were in order, and changes were worse than predicting none. A melt compensates each charge and these cells don't, and the errors follow the defect's charge, by about 1 eV for each unit.", "warnings": [], "definitions": "A level is the Fermi level at which two relaxed charges are equal in energy, whatever barrier lies between them. A vertical level keeps the atoms of its first charge, and has no attraction between electron and hole. Each method's edges are its own highest filled and lowest empty levels of the same cell with nothing added. They can be tail states, and they and the film's own traps can lie on the miscoordinated atoms that a fast quench leaves. U is the level at which a charge gains an electron less that at which it loses one. It is given only at sites where every carrier is on or beside the defect, and the spin on the Ga changes in both steps with no bond between anions made or broken, so its mean needn't be the difference of the mean levels. A carrier counts as spread if under about half of it lies in a sphere of 15 atoms' volume. So small a cell can't hold a shallow, hydrogen-like state. A state with no unpaired electron is spin-restricted. Each method has its own state of each charge, which is the lowest that it found, except that one with a spread carrier has to be 0.7 eV lower to count, and one with a carrier trapped elsewhere 0.5 eV. Charges that weren't tried can be lower, as the film itself can trap further carriers. A bond is any contact within 0.45 Å of the covalent radii's sum that no third atom bridges at over 80°. Formation energies have the Fermi level at the method's own valence edge, and exchange atoms with α-Ga and Si. They leave out what the glass itself gained, where undoing the defect shows a gain. If the Ga held all the change, its formal valence would be the charge plus 4.", "charges_tried": ["0", "−1", "−2", "−3"], "sites": 6, "levels": [{"charges": "0/−1", "above_valence_edge_in_hse06_ev": {"mean": 0.93, "standard_deviation": 0.26, "sites": 6}, "below_conduction_edge_in_hse06_ev": {"mean": 3.45, "standard_deviation": 0.26, "sites": 6}, "above_valence_edge_by_site_in_hse06_ev": [1.26, 0.56, 1.15, 0.95, 0.72, 0.97], "above_valence_edge_where_all_carriers_are_on_or_beside_the_defect_in_hse06_ev": {"mean": 0.75, "standard_deviation": 0.2, "sites": 3}, "above_valence_edge_in_r2scan_ev": {"mean": 0.4, "standard_deviation": 0.25, "sites": 6}, "notes_on_hse06": ["At 3 of the 6 sites a carrier lies mainly on the film's atoms beyond the defect's first neighbours at charge 0, in a trap that the film has anyway or that the defect made.", "At 3 of the 6 sites the spin changes on the atoms beside the Ga, and hardly on the Ga itself."]}, {"charges": "−1/−2", "above_valence_edge_in_hse06_ev": {"mean": 4.1, "standard_deviation": 0.4, "sites": 6}, "below_conduction_edge_in_hse06_ev": {"mean": 0.29, "standard_deviation": 0.27, "sites": 6}, "above_valence_edge_by_site_in_hse06_ev": [4.28, 3.44, 4.0, 4.31, 4.62, 3.94], "above_valence_edge_where_all_carriers_are_on_or_beside_the_defect_in_hse06_ev": {"mean": 4.31, "sites": 1}, "above_valence_edge_in_r2scan_ev": {"mean": 3.43, "standard_deviation": 0.38, "sites": 6}, "notes_on_hse06": ["At 5 of the 6 sites a carrier lies mainly on the film's atoms beyond the defect's first neighbours at charge −2, in a trap that the film has anyway or that the defect made.", "At 2 of the 6 sites it lies above the conduction edge, so charge −2 is at best metastable."]}, {"charges": "−2/−3", "above_valence_edge_in_hse06_ev": {"mean": 3.73, "standard_deviation": 0.46, "sites": 6}, "below_conduction_edge_in_hse06_ev": {"mean": 0.66, "standard_deviation": 0.55, "sites": 6}, "above_valence_edge_by_site_in_hse06_ev": [4.03, 3.81, 3.75, 3.32, 3.1, 4.37], "above_valence_edge_where_all_carriers_are_on_or_beside_the_defect_in_hse06_ev": {"mean": 3.32, "sites": 1}, "above_valence_edge_in_r2scan_ev": {"mean": 3.06, "standard_deviation": 0.45, "sites": 6}, "notes_on_hse06": ["At 3 of the 6 sites a carrier lies mainly on the film's atoms beyond the defect's first neighbours at charge −2, in a trap that the film has anyway or that the defect made.", "At 2 of the 6 sites a carrier lies mainly on the film's atoms beyond the defect's first neighbours at charge −2 and −3, in a trap that the film has anyway or that the defect made.", "At 1 of the 6 sites it lies above the conduction edge, so charge −3 is at best metastable."]}, {"charges": "−1/−3", "above_valence_edge_in_hse06_ev": {"mean": 3.92, "standard_deviation": 0.21, "sites": 6}, "below_conduction_edge_in_hse06_ev": {"mean": 0.47, "standard_deviation": 0.21, "sites": 6}, "above_valence_edge_by_site_in_hse06_ev": [4.15, 3.62, 3.88, 3.82, 3.86, 4.16], "above_valence_edge_where_all_carriers_are_on_or_beside_the_defect_in_hse06_ev": {"mean": 4.0, "standard_deviation": 0.18, "sites": 4}, "above_valence_edge_in_r2scan_ev": {"mean": 3.24, "standard_deviation": 0.2, "sites": 6}, "notes_on_hse06": ["At 2 of the 6 sites a carrier lies mainly on the film's atoms beyond the defect's first neighbours at charge −3, in a trap that the film has anyway or that the defect made."]}], "vertical_levels": [{"from_charge": "0", "to_charge": "−1", "above_valence_edge_in_hse06_ev": {"mean": 1.96, "standard_deviation": 0.37, "sites": 3}, "below_conduction_edge_in_hse06_ev": {"mean": 2.4, "standard_deviation": 0.56, "sites": 3}, "above_valence_edge_by_site_in_hse06_ev": [null, 1.92, null, null, 1.61, 2.35], "notes_on_hse06": ["At 3 of the 6 sites there is no value, as a carrier lay away from the defect, the orbital nearest the gap wasn't the defect's, the changed state wasn't found on it, or a calculation failed. The mean leaves such sites out."]}, {"from_charge": "−2", "to_charge": "−1", "above_valence_edge_in_hse06_ev": {"mean": 2.09, "sites": 1}, "below_conduction_edge_in_hse06_ev": {"mean": 2.22, "sites": 1}, "above_valence_edge_by_site_in_hse06_ev": [null, null, null, 2.09, null, null], "notes_on_hse06": ["At 5 of the 6 sites there is no value, as a carrier lay away from the defect, the orbital nearest the gap wasn't the defect's, the changed state wasn't found on it, or a calculation failed. The mean leaves such sites out."]}, {"from_charge": "−3", "to_charge": "−2", "above_valence_edge_in_hse06_ev": {"mean": 1.38, "standard_deviation": 0.13, "sites": 3}, "below_conduction_edge_in_hse06_ev": {"mean": 3.13, "standard_deviation": 0.12, "sites": 3}, "above_valence_edge_by_site_in_hse06_ev": [1.37, null, null, null, 1.51, 1.25], "notes_on_hse06": ["At 3 of the 6 sites there is no value, as a carrier lay away from the defect, the orbital nearest the gap wasn't the defect's, the changed state wasn't found on it, or a calculation failed. The mean leaves such sites out."]}], "u_by_charge_in_hse06_ev": {"−2": {"mean": -0.99, "sites": 1}}, "states_in_hse06": [{"charge": "0", "sites_by_where_its_carriers_lie": {"some trapped elsewhere in the film": 3, "on or beside the defect": 3}, "sites_where_it_is_the_lowest_of_the_charges_tried_somewhere_in_the_gap": 6, "sites_by_unpaired_electrons": {"1": 6}, "sites_by_element_with_most_spin": {"N": 6}, "the_guests_spin_and_bonds_are_of": "the 3 of these sites with no carrier elsewhere", "spin_on_the_added_Ga_where_the_state_has_unpaired_electrons": {"mean": 0.0, "standard_deviation": 0.0, "sites": 3}, "bonds_of_the_added_Ga": {"O": {"mean_number": 2.0, "mean_length_angstrom": 1.82}, "N": {"mean_number": 2.0, "mean_length_angstrom": 1.87}}, "formation_energy_in_r2scan_ev": {"mean": 4.02, "standard_deviation": 0.61, "sites": 6}}, {"charge": "−1", "sites_where_it_is_the_lowest_of_the_charges_tried_somewhere_in_the_gap": 6, "sites_by_unpaired_electrons": {"0": 6}, "bonds_of_the_added_Ga": {"O": {"mean_number": 2.7, "mean_length_angstrom": 1.85}, "N": {"mean_number": 1.3, "mean_length_angstrom": 1.85}}, "formation_energy_in_r2scan_ev": {"mean": 4.42, "standard_deviation": 0.42, "sites": 6}}, {"charge": "−2", "sites_by_where_its_carriers_lie": {"some trapped elsewhere in the film": 5, "on or beside the defect": 1}, "sites_where_it_is_the_lowest_of_the_charges_tried_somewhere_in_the_gap": 2, "sites_by_unpaired_electrons": {"1": 6}, "sites_by_element_with_most_spin": {"Hf": 5, "Ga": 1}, "the_guests_spin_and_bonds_are_of": "the 1 of these sites with no carrier elsewhere", "spin_on_the_added_Ga_where_the_state_has_unpaired_electrons": {"mean": 0.55, "sites": 1}, "bonds_of_the_added_Ga": {"O": {"mean_number": 3.0, "mean_length_angstrom": 1.9}}, "formation_energy_in_r2scan_ev": {"mean": 7.84, "standard_deviation": 0.46, "sites": 6}}, {"charge": "−3", "sites_by_where_its_carriers_lie": {"on or beside the defect": 4, "some trapped elsewhere in the film": 2}, "sites_where_it_is_the_lowest_of_the_charges_tried_somewhere_in_the_gap": 5, "sites_by_unpaired_electrons": {"0": 6}, "the_guests_spin_and_bonds_are_of": "the 4 of these sites with no carrier elsewhere", "bonds_of_the_added_Ga": {"O": {"mean_number": 1.5, "mean_length_angstrom": 1.9}, "N": {"mean_number": 1.2, "mean_length_angstrom": 1.93}, "Si": {"mean_number": 0.8, "mean_length_angstrom": 2.42}, "Hf": {"mean_number": 0.2, "mean_length_angstrom": 2.98}}, "formation_energy_in_r2scan_ev": {"mean": 10.9, "standard_deviation": 0.44, "sites": 6}}], "film": {"cells": 6, "atoms_in_a_cell": {"Hf": 20, "N": 20, "O": 50, "Si": 20}, "atoms_of_all_its_cells_by_number_of_bonds_in_r2scan": {"Hf": {"4": 2, "5": 24, "6": 61, "7": 29, "8": 3, "9": 1}, "N": {"3": 69, "4": 50, "5": 1}, "O": {"2": 114, "3": 172, "4": 14}, "Si": {"4": 116, "5": 4}}, "density_in_r2scan_rvv10_g_per_cm3": 6.23, "static_dielectric_constant_in_r2scan": 11.96, "electronic_dielectric_constant_in_r2scan": 3.82, "gap_in_hse06_ev": 4.39, "gap_in_r2scan_ev": 3.43, "cells_found_to_trap_one_hole_stably_with_nothing_added_in_hse06": "6 of 6", "level_of_that_hole_above_valence_edge_in_hse06_ev": {"mean": 0.72, "standard_deviation": 0.17, "sites": 6}, "cells_found_to_trap_one_electron_stably_with_nothing_added_in_hse06": "6 of 6", "level_of_that_electron_above_valence_edge_in_hse06_ev": {"mean": 3.81, "standard_deviation": 0.25, "sites": 6}}, "run_times": ["a batch of r²SCAN relaxations in our DFT code, 88 runs (110 atoms): 11 to 1,126 s each on 16 vCPUs (AMD EPYC, Intel Xeon).", "a batch of HSE06 relaxations in our DFT code, 36 runs (110 atoms): 44 to 1,039 s each on 16 vCPUs (AMD EPYC, Intel Xeon).", "a batch of HSE06 single points in our DFT code, 5 runs (110 atoms): 43 to 162 s each on 16 vCPUs (AMD EPYC)."]}